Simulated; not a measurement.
{"formula": "CaZn2(PO4)2", "space_group": "P-1", "property": "surface energy and band edges", "of": {"face": "(0 0 1)", "termination": "O, with Zn at 0.52 Å beneath it as cut"}, "method": {"name": "r²SCAN on a slab, with HSE06 for the band edges that are marked so", "program": "dft", "known_error": "In our tests on ten faces, ionisation energies were on average 0.4 eV off in HSE06 and 0.8 in r²SCAN, and up to 1.1 and 1.7 too low (MgO), and seven faces' affinities 0.3 and 0.4 eV off on average, and up to 0.9 and 1.2; the surface energy is untested."}, "notes": ["The band edges are the crystal's own, and leave out the face's states in the gap.", "The cut breaks 9.6 Zn–O (2.00 to 2.01 Å) bonds per nm², for the two new faces together.", "The slab is bare and stoichiometric. A learned potential (PET-OMat) chose its cut and starting positions, from which r²SCAN relaxed it, with its middle held. A reconstruction may have been missed.", "The remaining notes are on the crystal's structure and ground state.", "The gap in r²SCAN is typically 20 to 30% too narrow, by our tests."], "values": {"surface_energy_J_per_m2": 0.5, "ionisation_energy_eV": 8.18, "electron_affinity_eV": 3.57, "ionisation_energy_hse06_eV": 9.03, "electron_affinity_hse06_eV": 3.14, "gap_at_face_eV": 4.07, "filled_surface_states_above_valence_top_eV": 0.54, "tensile_surface_stress_averaged_over_directions_N_per_m": -0.3, "outer_atoms_move_out_from_slab_middle_A": {"O": -0.12}}, "structure": {"cell": {"a": 4.963, "b": 8.411, "c": 8.955, "alpha": 113.74, "beta": 102.32, "gamma": 94.29}, "sites": [["Ca", "2i", 0.2236, 0.2319, 0.0552], ["Zn", "2i", 0.1631, 0.4213, 0.7156], ["Zn", "2i", 0.3795, 0.11, 0.4134], ["P", "2i", 0.1101, 0.7802, 0.6932], ["P", "2i", 0.3144, 0.7071, 0.1785], ["O", "2i", -0.0073, 0.6697, 0.1471], ["O", "2i", 0.0094, 0.3857, 0.293], ["O", "2i", 0.0405, 0.9395, 0.8299], ["O", "2i", 0.0588, 0.2259, 0.4792], ["O", "2i", 0.3793, 0.7539, 0.0425], ["O", "2i", 0.4243, 0.7876, 0.7025], ["O", "2i", 0.4352, 0.8674, 0.3556], ["O", "2i", 0.4365, 0.5495, 0.1948]], "relaxed_in": "r²SCAN", "starting_structure": "a calculated one from the Materials Project", "slab": {"atoms": 78, "thickness_A": 23.7, "surface_cell": {"a": 4.96, "b": 8.41, "gamma": 94.3}}}, "ground_state": {"method": "r²SCAN", "program": "dft", "energy_above_hull_meV_per_atom": 0, "magnetic_order": "none"}, "run_times": {"this_property": ["The learned potential PET-OMat, first guess at the structure, which DFT may not use (26 atoms): 12 s on 4 vCPUs (Intel Xeon).", "The learned potential PET-OMat, screening and relaxations of candidate slabs, 4 runs: from 2.2 min (at most 128 atoms, 1 face) to 12 min (at most 128 atoms, 14 faces) on 16 vCPUs, summing to 29 min.", "r²SCAN relaxation in a fixed cell, 6 runs (cell with vacuum): from 30 s (52 atoms, 8 k-points, 6 steps) to 99 s (130 atoms, 4 k-points, 7 steps) on 16 vCPUs, summing to 5.8 min.", "r²SCAN single point, 12 runs: from 11 s (26 atoms, 54 k-points) to 74 s (130 atoms, 9 k-points, cell with vacuum) on 16 vCPUs, summing to 5.6 min.", "r²SCAN single point with band energies, 3 runs (cell with vacuum): from 75 s (78 atoms, 15 k-points, bands at 29 k-points) to 2.4 min (130 atoms, 9 k-points, bands at 20 k-points) on 16 vCPUs (AMD EPYC), summing to 5.0 min.", "r²SCAN single point with band energies, 2 runs (26 atoms, bands at 1 k-point): 14 s (16 k-points) and 24 s (32 k-points) on 4 vCPUs (AMD EPYC).", "HSE06 single point with band energies (26 atoms, 16 k-points, bands at 1 k-point): 22 s on 16 vCPUs (AMD EPYC).", "HSE06 single point, 3 runs (cell with vacuum): from 13 min (52 atoms, 6 k-points) to 94 min (78 atoms, 4 k-points) on 16 vCPUs (AMD EPYC), summing to 2.2 h.", "Together these used 47 vCPU-hours.", "These runs were for 3 cuts of its faces together."]}}